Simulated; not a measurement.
{"formula": "PtAs2", "space_group": "Pa-3", "property": "the elastic constants, and the bulk, shear and Young's moduli", "method": {"name": "small strains, starting from the crystal as relaxed in RPBE", "program": "our DFT code", "run_in": "RPBE", "as_run": ["Our DFT code strained the relaxed crystal, in RPBE."], "in_general": "The cell is strained slightly along each independent direction, its atoms are relaxed, and the elastic constants are read from the stresses, in the ground state's own method and magnetic order. The moduli are Hill's means for a dense polycrystal at 0 K. They say how a perfect crystal gives at first, and nothing of when it yields or breaks. Our DFT code, VASP or ABINIT gives the forces and stresses, and our own scripts fit the constants to them. Outside our DFT code they also relax the atoms, and they correct VASP's stress for its cutoff."}, "notes": ["Our DFT code strained the relaxed crystal, in RPBE."], "structure": {"cell": {"a": 6.095}, "sites": [["Pt", "4a", 0, 0, 0], ["As", "8c", 0.3835, 0.3835, 0.3835]], "relaxed_in": "RPBE", "starting_structure": "a measured one from the Crystallography Open Database"}, "values": {"bulk_modulus_in_GPa": 127, "shear_modulus_in_GPa": 80, "Young's_modulus_in_GPa": 198}, "notes_on_the_results": {"notes": ["Elastic constants in GPa (atoms relaxed under strains of about 2%): C₁₁ = 274, C₁₂ = 53.5, C₄₄ = 64.1.", "A polycrystal, by Hill's mean: bulk modulus 127 GPa, shear modulus 79.9 GPa, Young's modulus 198 GPa, Poisson's ratio 0.24."]}, "run_times": {"this_calculation": ["Our DFT code, RPBE relaxation in a fixed cell for the elastic constants, 2 runs (12 atoms, 11×11×11 k-mesh, 4 steps): 2.9 to 3.6 min each on 16 vCPUs (Intel Xeon)."]}}